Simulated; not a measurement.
{"material": "amorphous SiO₂/largely crystalline HfO₂ with an oxide layer of 75% Ta and 25% Sn", "family": "dipole layers between amorphous silica and largely crystalline hafnia", "design": {"dopant": "Ta", "codopant": "Sn", "share": 25}, "added_cations_1e14_per_cm2": {"Sn": 1.81, "Ta": 5.44}, "method": "Learned potentials made this structure. NEP89 quenched the two films, and PET-MAD relaxed them, and then, with every mass set to 25 u, melted the middle of the stack at 5000 K, held it at 3200 K for 4.5 ps, cooled it to 1400 K in 9 ps and then to 100 K, and relaxed it. r²SCAN at 500 eV (PAW, Γ point, dipole correction) then relaxed it for up to 12 steps, towards 0.12 eV/Å. Atoms tagged 0 stayed where the potentials put them, and those tagged 2 moved as one body. The undoped stacks' and crystalline oxides' values were calculated beforehand in the DFT code, with the same PAW files. A threshold shift is the vacuum step of a blank, which is the same stack with a layer of HfO₂, less this stack's.", "check_against_measurements": "This method missed its check: for six elements, differences between mean shifts were 0.32 V off, where 0.25 was allowed and predicting no change gives 0.44. That supports a large change's direction, and not its size. The other quantities are unchecked. No measured shift was compared for Sn.", "limits": "There is no silicon channel, gate metal or fixed charge, and the layer was put at the interface by hand. The potentials have no explicit long-range electrostatics. PET-MAD's energies favour large dipoles more than r²SCAN's do, so it probably exaggerates differences between layers. The slab's free faces can set its gap. The melt's height is fixed by an assumed volume for each oxide, which the added thickness mostly repeats.", "note": "This is one small glass. Its step scatters from glass to glass by 0.6 to 1.2 V, depending on the layer, so only the mean of many is a prediction. A state's shares are as the DFT code divides it among the atoms, and another division would give other shares.", "zero_of_the_shifts": "The blank only adds HfO₂ to HfO₂, which should shift nothing, yet its vacuum step lies 0.26 ± 0.05 V from that of the stack with no layer, for an unknown cause. So the zero of these shifts is unsure by about that much, and those from the blank were mostly more negative than the measured ones. This layer's mean shift is negative from the blank and positive from the stack with no layer, so the calculation doesn't show which way it moves a threshold.", "threshold_shift_of_all_cells_V": {"mean": -0.155, "standard_error": 0.073, "cells": 118, "mean_from_the_stack_with_no_layer": 0.145}, "r2SCAN": {"vacuum_step_hafnia_less_silica_eV": -1.008, "slab_gap_eV": 3.174, "highest_filled_state_shares": {"Si": 0.0, "O": 0.96, "Hf": 0.04, "Ta": 0.0, "Sn": 0.0}, "lowest_empty_state_shares": {"Si": 0.02, "O": 0.5, "Hf": 0.03, "Ta": 0.23, "Sn": 0.23}, "threshold_shift_V": -0.396, "largest_force_left_eV_per_angstrom": 0.092, "dopants": {"Sn": {"effective_coordination_number": 3.99, "oxygen_bond_angstrom": 1.96, "share_of_its_oxygens_on_Si": 0.25, "share_of_its_oxygens_on_Hf": 0.38}, "Ta": {"effective_coordination_number": 5.19, "oxygen_bond_angstrom": 1.949, "share_of_its_oxygens_on_Si": 0.15, "share_of_its_oxygens_on_Hf": 0.59}}, "Si_O_Si_bridges": 45, "oxygens_on_one_Si": 6, "O_O_bonds": 0}, "structure_from_the_learned_potentials": {"cell_angstrom": [10.5, 10.5, 30.0], "elements": "Si O Si O O Si Si O Si O O O O Si O Si O O O O Si O Si O O Si Si Si O O O O Si O O Si O O O Si O O O Si O Si O O O O O O O Si Si O O O O O O O Si Si Si O Si O O Si O O O Hf O O O Hf Hf O Hf O O O O O O O O O O Hf O O O Hf O O O Hf O O O O O Hf O O O Hf O Hf O Hf Hf O Hf O O O O O Hf Hf O Hf Hf O O O Hf O Hf Hf O O Hf O O O Hf O Hf Hf Ta O Ta O O Ta O O Sn O O O O Ta O O O O O O O Ta Sn O Ta O O", "tags": "000011000110111111111010000111101010110101001101010011001110000000001100122111212212122122211111112122112221221221221211122211112212211221222111111111111111111111111111111", "positions_angstrom": [[4.75, 7.036, 8.819], [2.42, 5.132, 6.074], [0.911, 1.338, 6.338], [9.968, 1.146, 5.569], [8.334, 0.769, 12.163], [7.231, 5.584, 9.43], [4.015, 5.354, 6.451], [6.361, 6.863, 9.029], [9.177, 10.267, 6.002], [10.255, 7.368, 10.076], [5.564, 0.797, 12.013], [8.077, 5.046, 8.172], [4.214, 3.436, 14.694], [4.164, 0.653, 11.177], [6.126, 4.569, 10.067], [9.854, 5.914, 10.752], [2.661, 4.34, 10.509], [4.144, 6.042, 14.056], [4.52, 0.805, 9.593], [1.893, 8.804, 9.894], [1.642, 4.875, 9.407], [4.184, 5.686, 8.06], [3.02, 8.323, 10.984], [8.884, 2.545, 8.284], [4.571, 6.675, 5.663], [6.017, 2.934, 6.426], [1.333, 4.062, 6.667], [6.992, 1.378, 11.516], [2.509, 7.363, 12.204], [6.433, 5.298, 12.72], [3.592, 9.707, 11.566], [9.097, 10.41, 7.642], [2.932, 7.082, 13.761], [2.568, 8.235, 5.682], [3.061, 1.795, 11.519], [8.727, 3.839, 7.311], [3.467, 8.508, 14.304], [7.063, 1.162, 9.9], [7.56, 3.459, 6.222], [0.222, 3.869, 12.761], [10.188, 4.301, 6.674], [7.043, 2.947, 11.861], [1.618, 2.688, 5.832], [0.97, 7.788, 9.035], [1.866, 6.415, 8.987], [9.857, 1.162, 11.681], [4.386, 8.223, 7.759], [0.346, 0.474, 12.769], [6.209, 0.022, 7.678], [9.919, 0.753, 10.095], [0.701, 8.116, 7.5], [10.209, 9.089, 5.482], [0.08, 4.793, 9.831], [3.011, 3.398, 11.765], [6.171, 10.5, 6.048], [0.667, 1.459, 7.938], [8.255, 5.875, 10.644], [4.543, 3.798, 12.101], [4.166, 7.437, 10.257], [5.818, 1.536, 5.587], [7.659, 10.104, 5.472], [1.819, 3.884, 8.189], [4.148, 8.184, 6.136], [5.887, 1.155, 8.788], [1.2, 8.951, 6.196], [4.926, 4.071, 6.034], [9.696, 1.158, 8.528], [5.078, 9.391, 5.547], [10.151, 2.766, 11.709], [6.042, 4.176, 11.618], [1.77, 10.483, 6.208], [5.759, 2.565, 7.997], [5.957, 2.951, 18.987], [4.275, 2.615, 24.103], [0.274, 9.619, 22.515], [6.9, 4.506, 20.935], [3.975, 0.651, 20.139], [5.408, 9.784, 20.432], [6.94, 7.865, 23.001], [1.08, 0.806, 20.84], [4.277, 6.114, 24.102], [3.131, 0.866, 24.525], [9.167, 9.922, 19.013], [5.574, 7.864, 24.473], [8.932, 2.108, 19.667], [0.276, 6.117, 22.515], [5.525, 9.618, 22.517], [7.669, 7.843, 17.207], [0.322, 4.365, 24.47], [8.05, 2.615, 22.712], [8.053, 6.116, 22.71], [5.886, 6.548, 17.207], [6.773, 7.928, 20.846], [1.312, 6.431, 18.548], [6.992, 6.045, 18.881], [5.357, 6.127, 20.395], [1.456, 9.535, 18.899], [3.641, 9.689, 17.947], [8.381, 4.366, 24.523], [0.369, 6.038, 20.343], [5.522, 2.617, 22.516], [3.133, 7.866, 24.524], [4.197, 8.027, 20.467], [5.168, 8.21, 16.416], [0.271, 2.614, 22.512], [9.526, 2.614, 24.1], [3.13, 4.366, 24.528], [1.905, 10.331, 15.53], [5.572, 4.364, 24.472], [9.529, 9.614, 24.103], [6.505, 0.851, 20.951], [9.526, 6.114, 24.1], [0.324, 0.866, 24.472], [7.77, 3.75, 19.328], [1.69, 4.366, 22.999], [2.803, 9.616, 22.713], [2.505, 0.873, 18.684], [5.525, 6.115, 22.515], [1.856, 3.754, 12.85], [4.376, 6.522, 18.534], [5.128, 4.761, 16.606], [8.383, 0.867, 24.527], [4.277, 9.616, 24.102], [6.94, 0.866, 23.002], [4.24, 4.57, 20.626], [0.201, 9.458, 20.391], [8.714, 7.591, 15.426], [7.414, 0.74, 17.343], [2.8, 2.616, 22.714], [2.804, 6.114, 22.713], [4.713, 2.656, 20.468], [5.573, 0.867, 24.474], [1.689, 0.865, 22.998], [2.829, 7.93, 18.961], [9.809, 0.706, 16.125], [8.052, 9.616, 22.719], [1.691, 7.866, 22.999], [0.58, 1.675, 18.376], [8.382, 7.863, 24.527], [0.324, 7.867, 24.471], [6.939, 4.366, 22.999], [1.432, 4.447, 20.95], [7.934, 8.108, 19.208], [0.559, 2.744, 20.246], [1.105, 6.521, 16.487], [2.605, 2.634, 19.692], [5.695, 4.91, 14.433], [6.85, 6.229, 15.292], [10.337, 7.915, 16.611], [3.571, 3.649, 16.388], [4.996, 0.113, 15.764], [9.545, 7.648, 20.281], [8.847, 3.902, 15.536], [9.642, 5.689, 15.882], [1.625, 6.632, 14.631], [6.332, 9.32, 18.675], [7.06, 3.596, 14.814], [3.499, 9.413, 15.968], [10.18, 3.419, 14.215], [7.546, 9.317, 15.204], [2.017, 4.664, 16.493], [8.709, 3.12, 17.338], [1.536, 7.841, 20.807], [10.258, 5.388, 12.269], [2.573, 7.727, 16.784], [9.206, 1.153, 17.887], [0.149, 10.245, 14.597], [9.697, 4.554, 19.715], [6.47, 9.762, 16.617], [3.322, 1.986, 17.143], [9.83, 8.553, 14.113]]}, "structure_after_r2SCAN": {"cell_angstrom": [10.5, 10.5, 30.0], "elements": "Si O Si O O Si Si O Si O O O O Si O Si O O O O Si O Si O O Si Si Si O O O O Si O O Si O O O Si O O O Si O Si O O O O O O O Si Si O O O O O O O Si Si Si O Si O O Si O O O Hf O O O Hf Hf O Hf O O O O O O O O O O Hf O O O Hf O O O Hf O O O O O Hf O O O Hf O Hf O Hf Hf O Hf O O O O O Hf Hf O Hf Hf O O O Hf O Hf Hf O O Hf O O O Hf O Hf Hf Ta O Ta O O Ta O O Sn O O O O Ta O O O O O O O Ta Sn O Ta O O", "tags": "000011000110111111111010000111101010110101001101010011001110000000001100122111212212122122211111112122112221221221221211122211112212211221222111111111111111111111111111111", "positions_angstrom": [[4.75, 7.036, 8.819], [2.42, 5.132, 6.074], [0.911, 1.338, 6.338], [9.968, 1.146, 5.569], [8.281, 0.912, 12.177], [7.212, 5.57, 9.436], [4.015, 5.354, 6.451], [6.361, 6.863, 9.029], [9.177, 10.267, 6.002], [10.232, 7.415, 10.045], [5.501, 0.922, 12.019], [8.077, 5.046, 8.172], [4.057, 4.073, 14.735], [4.136, 0.724, 11.147], [6.089, 4.589, 10.092], [9.829, 5.968, 10.711], [2.548, 4.363, 10.541], [4.079, 6.662, 14.126], [4.502, 0.846, 9.567], [1.9, 8.84, 9.83], [1.586, 4.882, 9.393], [4.184, 5.686, 8.06], [3.017, 8.389, 10.934], [8.884, 2.545, 8.284], [4.571, 6.675, 5.663], [6.017, 2.934, 6.426], [1.333, 4.062, 6.667], [6.929, 1.519, 11.549], [2.428, 7.574, 12.204], [6.183, 5.526, 12.662], [3.645, 9.747, 11.488], [9.097, 10.41, 7.642], [2.786, 7.585, 13.792], [2.568, 8.235, 5.682], [2.984, 1.813, 11.492], [8.727, 3.839, 7.311], [3.151, 9.092, 14.258], [7.023, 1.266, 9.935], [7.56, 3.459, 6.222], [0.144, 4.0, 12.752], [10.188, 4.301, 6.674], [6.954, 3.079, 11.966], [1.618, 2.688, 5.832], [0.97, 7.788, 9.035], [1.856, 6.418, 8.993], [9.781, 1.338, 11.664], [4.386, 8.223, 7.759], [0.315, 0.779, 12.773], [6.209, 0.022, 7.678], [9.893, 0.837, 10.112], [0.701, 8.116, 7.5], [10.209, 9.089, 5.482], [0.012, 4.838, 9.766], [2.911, 3.408, 11.777], [6.171, 10.5, 6.048], [0.667, 1.459, 7.938], [8.23, 5.9, 10.645], [4.432, 3.822, 12.094], [4.133, 7.427, 10.25], [5.818, 1.536, 5.587], [7.659, 10.104, 5.472], [1.819, 3.884, 8.189], [4.148, 8.184, 6.136], [5.887, 1.155, 8.788], [1.2, 8.951, 6.196], [4.926, 4.071, 6.034], [9.696, 1.158, 8.528], [5.078, 9.391, 5.547], [9.986, 2.956, 11.688], [5.918, 4.274, 11.665], [1.77, 10.483, 6.208], [5.759, 2.565, 7.997], [5.677, 3.711, 18.918], [3.974, 3.404, 24.045], [-0.027, 10.408, 22.457], [6.652, 5.261, 20.873], [3.682, 1.366, 20.084], [5.146, 10.536, 20.36], [6.64, 8.654, 22.942], [0.826, 1.571, 20.77], [3.976, 6.903, 24.044], [2.83, 1.655, 24.467], [8.9, 10.67, 18.979], [5.272, 8.653, 24.414], [8.698, 2.839, 19.645], [-0.024, 6.906, 22.456], [5.224, 10.407, 22.458], [7.418, 8.554, 17.145], [0.021, 5.154, 24.411], [7.75, 3.404, 22.653], [7.752, 6.905, 22.651], [5.659, 7.219, 17.157], [6.507, 8.711, 20.792], [1.117, 7.097, 18.539], [6.752, 6.803, 18.846], [5.098, 6.861, 20.338], [1.189, 10.252, 18.836], [3.4, 10.349, 17.886], [8.08, 5.155, 24.464], [0.09, 6.786, 20.296], [5.221, 3.406, 22.458], [2.832, 8.655, 24.466], [3.935, 8.766, 20.409], [4.954, 8.863, 16.327], [-0.03, 3.403, 22.454], [9.225, 3.403, 24.041], [2.829, 5.155, 24.469], [1.697, 10.98, 15.548], [5.271, 5.153, 24.414], [9.228, 10.404, 24.045], [6.18, 1.652, 20.871], [9.225, 6.903, 24.042], [0.024, 1.656, 24.414], [7.518, 4.457, 19.3], [1.388, 5.155, 22.941], [2.502, 10.405, 22.654], [2.246, 1.569, 18.625], [5.224, 6.904, 22.457], [1.753, 3.732, 12.869], [4.15, 7.248, 18.474], [4.978, 5.388, 16.635], [8.082, 1.656, 24.469], [3.976, 10.405, 24.043], [6.638, 1.655, 22.943], [3.993, 5.309, 20.591], [-0.061, 10.211, 20.336], [8.502, 8.158, 15.419], [7.192, 1.43, 17.209], [2.499, 3.405, 22.656], [2.503, 6.904, 22.654], [4.437, 3.386, 20.406], [5.272, 1.656, 24.416], [1.388, 1.654, 22.939], [2.576, 8.649, 18.915], [9.595, 1.307, 16.114], [7.75, 10.405, 22.661], [1.39, 8.654, 22.94], [0.331, 2.395, 18.303], [8.081, 8.652, 24.468], [0.023, 8.656, 24.413], [6.638, 5.154, 22.94], [1.142, 5.199, 20.892], [7.661, 8.84, 19.156], [0.304, 3.494, 20.16], [0.924, 7.105, 16.491], [2.363, 3.385, 19.572], [5.556, 5.431, 14.46], [6.706, 6.811, 15.265], [10.08, 8.427, 16.665], [3.418, 4.267, 16.45], [4.79, 0.735, 15.644], [9.285, 8.408, 20.206], [8.746, 4.435, 15.465], [9.495, 6.234, 15.74], [1.484, 7.109, 14.649], [6.093, 10.067, 18.598], [6.929, 4.133, 14.855], [3.296, 10.044, 15.91], [10.039, 3.692, 14.222], [7.379, 9.934, 15.112], [1.854, 5.256, 16.571], [8.503, 3.788, 17.306], [1.258, 8.603, 20.756], [10.296, 5.524, 12.221], [2.329, 8.38, 16.741], [8.961, 1.849, 17.843], [-0.047, 10.789, 14.642], [9.421, 5.326, 19.607], [6.288, 10.418, 16.503], [3.156, 2.574, 17.097], [9.697, 9.069, 14.157]]}, "run_times": ["melt and quench of 2 cells with the learned potential PET-MAD, 64 runs (171 atoms): 2,475 to 5,397 s each on 4 vCPUs (AMD EPYC, Intel Xeon).", "r²SCAN relaxation, 128 runs (171 atoms): 139 to 2,448 s each on 16 vCPUs (AMD EPYC, Intel Xeon).", "HSE06 single point, 4 runs (171 atoms): 484 to 1,053 s each on 16 vCPUs (AMD EPYC, Intel Xeon)."]}